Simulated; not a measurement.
{"formula": "Ca3(PO4)2", "space_group": "R-3m", "property": "point defect", "of": {"defect": "interstitial H"}, "method": {"name": "r²SCAN supercell at one k-point, searched from several starting structures in PBEsol, corrected for its size, and set against HSE06's band edges", "program": "VASP 6.6.1, with our DFT code for the band edges and the permittivity, and pydefect 0.10.1 for the correction", "known_error": "Hydrogen's levels were 0.07 eV from measured ones on average in eight semiconductors, though in wide gaps it came out deep where a shallow state is also seen; formation energies were 0.5 eV off for Schottky and Frenkel pairs, nearly all in halides, and a like calculation of neutral oxygen vacancies was 0.8 eV off."}, "notes": ["Charges from +1 to −1 were calculated, in a supercell of 78 atoms whose images lie 10.1 Å apart. There, at one mean-value k-point, away from Γ, VASP relaxed eleven defect structures with PBEsol, and then, with r²SCAN, the best at each charge that the defect held. A relaxation stops, often at its first step in the second functional, once it is predicted to gain under 4 meV more in the first or 8 meV in the second, and that gain is counted. One that runs out of steps may have up to 50 meV left. The size correction (after Kumagai and Oba) uses a static permittivity of 9 to 35 by axis.", "Only its likeliest places were calculated, so a lower one may have been missed. Only the nearest neighbours are listed, so longer bonds may be left out. HSE06 often makes so wide a gap too narrow, by a few tenths of an eV or, in the widest, by over 2 eV, so levels may lie further from one edge or both than is given, and one just inside the true gap may be missed. The edges' error also passes into the formation energies of charged states, and of those with a shallow or localised carrier.", "The remaining notes are on the crystal's structure and ground state.", "The measured crystal that matches it was made under high pressure, and may be only metastable at normal pressure.", "A real form can lie above another if it is made at high pressure or temperature. DFT can also misrank two forms, as r²SCAN puts rutile above anatase, and hcp Co above bcc.", "The gap in r²SCAN is typically 20 to 30% too narrow, by our tests."], "values": {"host_band_gap_eV": 7.48, "stable_charges": [1, -1], "transition_levels": [{"charges": "+1/-1", "above_valence_band_eV": 4.62, "below_conduction_band_eV": 2.87}], "formation_energy_with_fermi_level_at_valence_band_top_eV": {"+1": -1.82, "-1": 7.41}, "formation_energy_with_fermi_level_in_mid_gap_eV": 1.92, "growth_for_these_energies": {"favours_the_defect": "most", "chemical_potentials_from_elements_at_0_K_eV": {"H": -0.71}, "in_equilibrium_with": ["H₂ gas at 1000 K and 1 bar"]}}, "structure": {"cell": {"a": 5.245, "c": 18.638}, "sites": [["Ca", "3a", 0, 0, 0], ["Ca", "6c", 0, 0, 0.2032], ["P", "6c", 0, 0, 0.4051], ["O", "6c", 0, 0, 0.3233], ["O", "18h", 0.1602, 0.8398, 0.567]], "relaxed_in": "r²SCAN", "starting_structure": "a measured one from the Crystallography Open Database"}, "ground_state": {"method": "r²SCAN", "program": "our DFT code", "energy_above_hull_meV_per_atom": 15, "magnetic_order": "none"}, "notes_on_the_results": {"notes": ["Aligned by the mean electrostatic potential, HSE06's valence-band top lies 0.82 eV below r²SCAN's, and its conduction-band bottom 0.34 eV above r²SCAN's, whose gap is 6.32 eV with the supercell's settings. Unless it is said below, a deep level stays put while those edges move, so its depth changes by that edge's shift.", "The level (+1/−1) takes more than one electron at once (negative U), and there the charge 0 lies 1.15 eV higher.", "At a charge of +1, it has 1 O at 1.06 Å. At a charge of −1, it has 1 P at 1.49 Å.", "With the Fermi level at the valence-band top, the formation energy is 3.94 eV at a charge of 0. By these runs that charge is never stable.", "H₂ is taken as no richer than at 1000 K and 1 bar, and all else is at 0 K. Steam and hydrogen's other gaseous compounds are counted only as solids at 0 K, so in a crystal that hydrogen reduces easily the true formation energy is higher. With the Fermi level less than 1.82 eV above the valence-band top, or less than 0.07 eV below the conduction-band bottom, its energy is below zero, so it would form until it had pushed the Fermi level back.", "The remaining notes are on the crystal's structure and ground state.", "The crystal lies 15 meV per atom above another structure of this formula, one from the Materials Project in space group R3."]}, "run_times": {"this_property": ["Our DFT code, r²SCAN single point (13 atoms, 108 k-points): 6 s on 4 vCPUs (Intel Xeon).", "Our DFT code, HSE06 single point with band energies (13 atoms, 36 k-points, bands at 1 k-point): 14 s on 16 vCPUs (AMD EPYC).", "Our DFT code, r²SCAN single point with band energies (13 atoms, 196 k-points, bands at 4 k-points): 7 s on 4 vCPUs (Intel Xeon).", "Our DFT code, r²SCAN DFPT Γ-point phonons, permittivity and Born charges with their ground state (13 atoms, 108 k-points, further k-points of its own for the field's response): 18 s on 16 vCPUs (AMD EPYC).", "pydefect, finite-size charge corrections, 11 runs: 2 to 3 s each on 4 vCPUs, summing to 24 s.", "Its runs, timed or not, include those on the perfect crystal, and any on an element, but not those behind its hull of competing phases."]}}